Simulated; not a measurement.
{"formula": "RbInZrF6", "space_group": "P-31c", "property": "relaxed structure and formation energy", "method": {"name": "r²SCAN", "program": "dft", "known_error": "On oxides and halides in our tests, it missed measured formation enthalpies by 0.07 eV per atom and volumes by 1% on average. Its competing phases and elements may have used any of our builds. Put on one zero, their energies agreed within 0.13 meV per atom in nine of ten, but about one magnetic run in fifty ended in another state."}, "notes": ["A learned potential took the relaxation's first steps, and DFT finished it. No distortion of lower symmetry was looked for, except any that an order of spins or orbitals brings, so the crystal may be unstable against one.", "The hull is built from a list of measured and predicted phases of these elements, in the same method. Most of those were relaxed by a learned potential and then loosely by DFT, which in a few left the potential's cell as it was.", "In our tests the cohesive energies of 22 transition metals missed by 0.4 eV per atom on average, and a compound carries its elements' errors in proportion.", "Our list of phases has no other structure of this formula, so none was compared.", "The gap of a halide in r²SCAN is typically 25 to 35% too narrow, by our tests."], "structure": {"cell": {"a": 6.846, "c": 8.137}, "sites": [["Rb", "2c", "1/3", "2/3", 0.25], ["In", "2b", 0, 0, 0], ["Zr", "2d", "2/3", "1/3", 0.25], ["F", "12i", 0.0965, 0.4158, 0.6112]], "relaxed_in": "r²SCAN", "before_relaxation": {"source": "a calculated one from the Alexandria database", "space_group": "P-31c", "cell": {"a": 6.86, "c": 8.854}, "sites": [["Rb", "2c", "1/3", "2/3", 0.25], ["In", "2b", 0, 0, 0], ["Zr", "2d", "2/3", "1/3", 0.25], ["F", "12i", 0.0904, 0.413, 0.6218]]}}, "values": {"formation_energy_eV_per_atom": -3.323, "energy_above_hull_meV_per_atom": 81, "cohesive_energy_eV_per_atom": 4.89, "band_gap_eV": 2.63, "gap_is_direct": true, "least_direct_gap_eV": 2.63, "density_g_per_cm3": 4.08, "volume_Å3_per_atom": 18.35, "magnetic_order": "none", "dimensions_of_bonding": 3, "is_polar": false, "nearest_neighbours_Å": {"Zr–F": 2.02, "In–F": 2.73, "Rb–F": 2.93}, "neighbours": {"Rb": "12 F (6 at 2.93 and 6 at 3.38 Å)", "In": "6 F at 2.73 Å", "Zr": "6 F at 2.02 Å [ZrF₆ octahedron, angles 85 to 92°]", "F": "1 Zr at 2.02 Å, 1 In at 2.73 Å and 2 Rb at 2.93 and 3.38 Å"}, "shortest_distances_of_other_pairs_Å": {"Rb–Zr": 3.95}, "lowest_mixture_of_other_formulas": [{"formula": "RbZrF5", "space_group": "P-1", "share_of_atoms": 0.778, "formation_energy_eV_per_atom": -3.841, "structure_is_from": "the Materials Project"}, {"formula": "InF2", "space_group": "C2/c", "share_of_atoms": 0.167, "formation_energy_eV_per_atom": -2.498, "structure_is_from": "Alexandria"}, {"formula": "In", "share_of_atoms": 0.056}], "energy_above_that_mixture_meV_per_atom": 81}, "notes_on_the_results": {"notes": ["Through its 6 F, In shares corners with 6 Zr. Through its 6 F, Zr shares corners with 6 In. That count leaves out Rb.", "The formation energy is relative to bcc Rb, tetragonal In, ω-Zr (lower in r²SCAN than its usual form) and F₂ molecules.", "No moments survive from a start with parallel spins.", "The band gap is direct, at Γ."]}, "run_times": {"relaxation_and_ground_state": ["The learned potential PET-MAD, first guess at the structure, which DFT may not use (18 atoms): 14 s on 4 vCPUs (AMD EPYC).", "r²SCAN single point (18 atoms, 48 k-points, spin-polarised): 11 s on 4 vCPUs (Intel Xeon).", "r²SCAN relaxation, 2 runs (18 atoms): 11 s (150 k-points, 2 steps) and 15 s (48 k-points, 8 steps) on 16 vCPUs (Intel Xeon).", "r²SCAN single point with band energies (18 atoms, 48 k-points, bands at 38 k-points): 8 s on 16 vCPUs (Intel Xeon).", "r²SCAN single point with band energies (18 atoms, 48 k-points, bands at 3 k-points): 6 s on 4 vCPUs (Intel Xeon).", "Together these used 11 vCPU-minutes."]}}